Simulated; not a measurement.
{"formula": "BaBiBSe4", "space_group": "P2_1/m", "property": "electric field gradients and quadrupole couplings", "method": {"name": "r²SCAN+rVV10", "program": "dft", "known_error": "In our tests on 74 crystals, 83 quadrupole couplings of various elements lay typically 10% from the measured ones, and within 25% four times in five, though small ones can be far off."}, "notes": ["The gradients are for atoms at rest. Vzz is the tensor's principal value of largest size. A coupling is the size of eQVzz/h, for the isotope's tabulated quadrupole moment Q (Stone, IAEA, INDC(NDS)-0833, 2021, and for Bi arXiv:2503.19488). A site's number counts its element's sites in the structure's order. The gradients are calculated with harder PAW data than usual, which can change the gradients at elements other than Bi by about a tenth.", "Spin–orbit coupling is left out, which can move the gradients at and beside Bi. In our tests it moved some heavy elements' by next to nothing, and Bi's in Bi₂Se₃ by over half.", "The remaining notes are on the crystal's structure and ground state.", "Without spin–orbit coupling, the gap in r²SCAN+rVV10 of a compound of Pb, Bi or Po can be far wider than the real one, as it is in PbTe and Bi₂Te₃.", "With spin–orbit coupling a gap in r²SCAN+rVV10 is usually too narrow, so it needn't be nearer the real one than the gap without."], "caution": "Some of these results are doubtful; see the notes after them.", "structure": {"cell": {"a": 6.606, "b": 6.713, "c": 8.621, "beta": 108.46}, "sites": [["Ba", "2e", 0.2136, 0.25, 0.4286], ["Bi", "2e", 0.2605, 0.25, 0.9582], ["B", "2e", 0.707, 0.25, 0.8086], ["Se", "2e", 0.8906, 0.25, 0.0549], ["Se", "2e", 0.8985, 0.25, 0.6555], ["Se", "4f", 0.4911, 0.5062, 0.2372]], "relaxed_in": "r²SCAN+rVV10", "starting_structure": "a calculated one from the Alexandria database"}, "values": {"sites": {"Ba": {"Vzz_1e21_V_per_m2": 5.55, "asymmetry": 0.25, "isotope": "137Ba", "quadrupole_coupling_size_MHz": 31.7, "highest_NQR_line_MHz": 16.0}, "Bi": {"Vzz_1e21_V_per_m2": 23.0, "asymmetry": 0.33, "Vzz_axis": "along b", "isotope": "209Bi", "quadrupole_coupling_size_MHz": 235, "highest_NQR_line_MHz": 38.8}, "B": {"Vzz_1e21_V_per_m2": 0.34, "asymmetry": 0.86, "isotope": "11B", "quadrupole_coupling_size_MHz": 0.33, "highest_NQR_line_MHz": 0.184}, "Se1": {"Vzz_1e21_V_per_m2": -18.0, "asymmetry": 0.54}, "Se2": {"Vzz_1e21_V_per_m2": 17.7, "asymmetry": 0.99}, "Se3": {"Vzz_1e21_V_per_m2": 14.7, "asymmetry": 0.61}}}, "ground_state": {"method": "r²SCAN+rVV10", "program": "dft", "energy_above_hull_meV_per_atom": 42, "magnetic_order": "none"}, "notes_on_the_results": {"notes": ["By Löwdin's projections, Bi's p orbital along the axis of Vzz holds 0.72 electrons, and the two across it 0.75 each on average. These counts move charge from anions to cations, so they compare only between sites with like neighbours, and to about 0.03 electron. In our tests an imbalance of under 0.2 electron followed the gradient poorly.", "Where the asymmetry is near 1, Vzz's sign and axis say little."]}, "run_times": {"this_property": ["r²SCAN+rVV10 single point with electric field gradients (14 atoms, 120 k-points, 800 eV cutoff): 39 s on 16 vCPUs (AMD EPYC).", "r²SCAN+rVV10 single point (14 atoms, 120 k-points): 17 s on 16 vCPUs (AMD EPYC).", "Together these used 15 vCPU-minutes."]}}